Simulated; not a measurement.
{"formula": "ScZn2Al", "space_group": "Ama2", "property": "electric field gradients and quadrupole couplings", "method": {"name": "r²SCAN", "program": "dft", "known_error": "In our tests on 74 crystals, 83 quadrupole couplings of various elements lay typically 10% from the measured ones, and within 25% four times in five, though small ones can be far off."}, "notes": ["The gradients are for atoms at rest. Vzz is the tensor's principal value of largest size. A coupling is the size of eQVzz/h, for the isotope's tabulated quadrupole moment Q (Stone, IAEA, INDC(NDS)-0833, 2021). A site's number counts its element's sites in the structure's order."], "caution": "Some of these results are doubtful; see the notes after them.", "values": {"sites": {"Sc": {"Vzz_1e21_V_per_m2": 0.91, "asymmetry": 0.71, "isotope": "45Sc", "quadrupole_coupling_size_MHz": 4.85, "highest_NQR_line_MHz": 0.982}, "Zn1": {"Vzz_1e21_V_per_m2": 3.34, "asymmetry": 0.2, "isotope": "67Zn", "quadrupole_coupling_size_MHz": 9.84, "highest_NQR_line_MHz": 2.93}, "Zn2": {"Vzz_1e21_V_per_m2": 3.44, "asymmetry": 0.48, "isotope": "67Zn", "quadrupole_coupling_size_MHz": 10.2, "highest_NQR_line_MHz": 2.93}, "Al": {"Vzz_1e21_V_per_m2": 2.18, "asymmetry": 0.22, "Vzz_axis": "at 33° to its shortest bond (to Zn)", "isotope": "27Al", "quadrupole_coupling_size_MHz": 7.71, "highest_NQR_line_MHz": 2.29}}}, "structure": {"cell": {"a": 4.448, "b": 10.031, "c": 5.874}, "sites": [["Sc", "4b", 0.25, 0.1623, 0], ["Zn", "4b", 0.25, 0.166, 0.4968], ["Zn", "4b", 0.25, 0.4188, 0.7636], ["Al", "4b", 0.25, 0.4175, 0.2318]], "relaxed_in": "r²SCAN", "starting_structure": "a calculated one from the Open Quantum Materials Database"}, "ground_state": {"method": "r²SCAN", "program": "dft", "energy_above_hull_meV_per_atom": 49, "magnetic_order": "none"}, "notes_on_the_results": {"notes": ["By Löwdin's projections, Al's p orbital along the axis of Vzz holds 0.93 electrons, and the two across it 0.97 each on average. These counts move charge from anions to cations, so they compare only between sites with like neighbours, and to about 0.03 electron. In our tests an imbalance of under 0.2 electron followed the gradient poorly.", "At Sc, Zn1 and Zn2, a coarser mesh of k-points may change the gradient by up to a quarter, or by 0.04 × 10²¹ V/m² where it is small."]}, "run_times": {"this_property": ["r²SCAN single point with electric field gradients, 2 runs (8 atoms): 20 s (1,536 k-points) and 27 s (3,024 k-points) on 16 vCPUs (Intel Xeon).", "r²SCAN single point (8 atoms, 756 k-points): 69 s on 4 vCPUs (Intel Xeon).", "Together these used 17 vCPU-minutes."]}}